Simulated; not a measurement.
{"formula": "Tl3GdBr6", "space_group": "P2_1/c", "property": "Mössbauer parameters", "of": {"nucleus": "155Gd"}, "method": {"name": "r²SCAN+rVV10", "program": "dft", "known_error": "In our tests its isomer shifts missed 17 measured ones by 0.02 mm/s on average, of a range of 0.7."}, "notes": ["The parameters are for atoms at rest. Velocities are for the γ ray of 86.5 keV. The coupling is eQVzz, for the ground level's tabulated quadrupole moment Q of +1270 mb (Stone, IAEA, INDC(NDS)-0833, 2021).", "The isomer shift is against a source in SmPd₃, from the density at the nucleus by a straight line that is fitted to the measured shifts of 17 sites. Thirteen of those sites are in closely related silicides, and none is in an oxide. In our tests on three metals, Vzz was 0.4 to 1.6 times the measured one.", "Spin–orbit coupling is left out, which can move the gradients at and beside Tl and Gd. In our tests it moved some heavy elements' by next to nothing, and Bi's in Bi₂Se₃ by over half.", "The gradients are those of the magnetic state, whose order, uneven filling of the orbitals or slight distortion can give a site a gradient or an asymmetry that the structure's symmetry forbids.", "The remaining notes are on the crystal's structure and ground state.", "Without spin–orbit coupling, the gap in r²SCAN+rVV10 of a halide of Tl or Pb is typically about 10% too narrow.", "With spin–orbit coupling a gap in r²SCAN+rVV10 is usually too narrow, so it needn't be nearer the real one than the gap without.", "r²SCAN+rVV10 can choose the wrong magnetic order, or give one to a crystal that really has none."], "caution": "The crystal's structure or ground state is in some doubt; see the notes after the results.", "values": {"sites": {"Gd": {"isomer_shift_mm_per_s": 0.52, "quadrupole_coupling_mm_per_s": 0.69, "Vzz_1e21_V_per_m2": 1.58, "asymmetry": 0.74, "Vzz_axis": "at 72° to its shortest bond (to Br)"}}}, "structure": {"cell": {"a": 7.42, "b": 8.597, "c": 12.618, "beta": 120.27}, "sites": [["Tl", "2a", 0, 0, 0], ["Tl", "4e", 0.1935, 0.0995, 0.7428], ["Gd", "2d", 0.5, 0, 0.5], ["Br", "4e", 0.1321, 0.1587, 0.4503], ["Br", "4e", 0.2812, 0.7155, 0.4236], ["Br", "4e", 0.4184, 0.0626, 0.2606]], "relaxed_in": "r²SCAN+rVV10", "starting_structure": "a guess, made by putting other elements into another crystal's structure, and relaxing or resizing it with learned potentials"}, "ground_state": {"method": "r²SCAN+rVV10", "program": "dft", "energy_above_hull_meV_per_atom": 35, "magnetic_order": "ferromagnetic", "kind_of_order_is_decided_in_this_method": false}, "notes_on_the_results": {"notes": ["No hyperfine field is given, since in our tests at Eu and Gd its contact part was 3 to 8 times the whole measured field.", "The remaining notes are on the crystal's structure and ground state.", "The magnetic order is undecided, since the lowest states are too close to rank with confidence. The spins lie 7.4 Å or more apart and hardly couple, so they would be paramagnetic at all but the lowest temperatures."]}, "run_times": {"this_property": ["r²SCAN+rVV10 single point with electric field gradients (20 atoms, 60 k-points, spin-polarised): 51 s on 16 vCPUs (AMD EPYC)."]}}